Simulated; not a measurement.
{"title": "Neutral ligand's displacement, on β-Si₃N₄(0001) with 6.0 NH₂ and 6.0 NH per nm²: a surface N displaces CO from CoCp(CO)₂", "sort": "neutral ligand's displacement", "process": "Steps of this sort occur in a precursor's half-cycle of atomic layer deposition. These molecules and this surface are one of many combinations that were calculated for comparison, and need not be a working process.", "equation": "CoCp(CO)₂ → Co(C₅H₅)(CO)* + CO", "notation": "A star marks what is bound to the surface. Cp is cyclopentadienyl and CO is carbonyl.", "surface": "β-Si₃N₄(0001) with 6.0 NH₂ and 6.0 NH per nm²", "molecules": ["CoCp(CO)₂, dicarbonyl(cyclopentadienyl)cobalt", "CO, carbon monoxide"], "series": [{"series": "on several surfaces: a surface X displaces CO from CoCp(CO)₂", "what_changes": "the surface", "here": "β-Si₃N₄(0001) with 6.0 NH₂ and 6.0 NH per nm²"}, {"series": "on β-Si₃N₄(0001) with 6.0 NH₂ and 6.0 NH per nm²: a surface N displaces CO from a precursor of Co", "what_changes": "the rest of the precursor", "here": "CoCp(CO)₂"}], "method": {"slab": "The slab was cut from the bulk crystal, with five atomic planes. Its lowest layers are held at the bulk's places, and their cut bonds are capped with H. Its top was annealed with the learned potential PET-MAD-S 1.6, and r²SCAN+rVV10 then chose among several forms. The cell has r²SCAN+rVV10's own lattice constants. The crystal's own narrow channels run straight through the slab, to its held back. For this record DFT relaxed all but the 60 held atoms of the slab's 159 (Si₄₅N₆₉H₄₅), in a periodic cell of 13.16 by 13.16 Å at 120° (1.50 nm²) that is 27.5 Å high.", "dft": "Plane-wave PAW DFT in our DFT code, with a cutoff of 540 eV (around which the plane waves fade out), the Γ point alone, Gaussian smearing of 0.01 eV and a dipole correction. Each gas is one molecule in a box, at the same cutoff. Structures were converged on r²SCAN+rVV10's own forces, to 0.03 eV/Å unless a doubt says otherwise, by our optimiser, in which a learned potential only chooses the next point. Each energy is then a single point with a search for lower electronic states, magnetic ones included. The values in HSE06-D3(BJ), rev-vdW-DF2 and RPBE are such single points on r²SCAN+rVV10's structures, and not those methods' own minima or saddles. RPBE has no dispersion term, so can put a state that dispersion binds, as it does a large adsorbed molecule, far too high.", "search": "Paths were searched with the potential PET-MAD (PET-MAD-S 1.6, learned from r²SCAN without spin), with D3(BJ) added. From 8 choices of reacting atoms it relaxed 224 poses with the bonds half made, tried to climb from 32 of them to saddles, and drove the bonds from 20 other starts, and found 35 paths, repeats included. The choices were of these sorts: at an NH₂ bonded to one Si; at an N atom bonded to three Si; at an NH bonded to two Si. A second learned potential made 186 further searches for saddles and relaxed 200 poses of the adsorbed gas. 6 of the lowest paths were then tried in DFT. The record gives one that runs downhill from the gas if there is one, and otherwise the lowest, preferring those without side reactions. Each saddle has a negative curvature in DFT, and was followed down on both sides. A lower path, or another reaction altogether, may exist. Any barrier between the gas and the path's start wasn't searched for in DFT.", "clusters": "A value “on a cluster” is the slab's in HSE06-D3(BJ), plus the named method's less HSE06-D3(BJ)'s on C7H10CoNO2Si, which is cut from each structure around the reacting atoms, with H on its 3 cut bonds. A gas is its own cluster. Those runs are our DFT code's, all-electron and scalar-relativistic, with the functionals in x2c-TZVPPall with added diffuse functions, and with no counterpoise correction. CCSD(T) is on restricted Hartree–Fock orbitals, with a frozen core and frozen natural orbitals, in x2c-TZVPPall, and MP2 adds the step to x2c-QZVPPall with diffuse functions, without extrapolating. Whatever the cluster leaves out, such as most of a molecule's binding by dispersion, stays the hybrid's. As a test of the cut, the change from r²SCAN+rVV10 to HSE06-D3(BJ) in the reaction energy differs by 0.04 eV between cluster and slab, or 5% of that value.", "zero_point_terms": "They are harmonic, from the vibrations of 19 atoms at and around the reacting bonds, with all the others held. Each is for r²SCAN+rVV10's own states, and needn't suit a method whose value is between others.", "warnings": "The optimiser's points go through the program's interface for dynamics, which can warn of a trajectory's energy whenever the search jumps to an unrelated structure. A real change of electronic state at a given structure shows against its single point, and is then listed as a doubt."}, "known_errors": ["This sort of step hasn't been checked against measurements. Where 17 of our saddles' energies from the gas were set against experiments, mostly for small molecules on silicon and metals, r²SCAN+rVV10 was off by 0.38 eV on average (70% of their mean size), and too low in 16. On the same structures the error was 0.30 eV (55%) in rev-vdW-DF2, 0.28 eV (51%) in RPBE.", "In 97 random steps of this kind, searched with one potential, a second search with twice the tries found a path more than 0.1 eV lower, or one with no barrier, in 16, where barriers averaged 0.9 eV. Three slower ones hadn't ended, and neither search can find a mechanism that wasn't among its routes.", "On our structures, mostly of non-metals, VASP's single points repeated 133 of r²SCAN+rVV10's barriers to 0.008 eV on average (1% of their mean size), and 159 reaction energies to 0.012 eV (1%). A finer k-mesh moved such values by under 0.01 eV on average (under 1%), and by 0.17 eV at most.", "Energies are electronic ones, extrapolated to no smearing, with no zero-point, thermal or entropy terms and no spin–orbit coupling. They hold for this slab and coverage, and the slab's size wasn't varied for this case."], "doubts": ["Some of these results are doubtful; see the notes after them."], "reacting_bonds": {"site_and_mechanism": "at an NH₂ bonded to one Si", "bonds_to_form": ["Co160–N134"], "bonds_to_break": ["Co160–C173"]}, "outcome": "One saddle was found on the path. The path's largest rise is from the path's start to the products apart.", "values": [{"quantity": "barrier", "definition": "The energy of the saddle less that of the path's start.", "eV": {"r²SCAN+rVV10": 1.35, "CCSD(T) on a cluster": null, "HSE06-D3(BJ)": 1.09, "rev-vdW-DF2": 1.5, "RPBE": 1.79, "ωB97M-V on a cluster": null}, "agreement": "The slab's 3 methods with dispersion span 0.41 eV, or 30% of r²SCAN+rVV10's value.", "zero_point_term_to_add_eV": {"r²SCAN+rVV10": -0.06}}, {"quantity": "saddle's energy from the gas", "definition": "The energy of the saddle less that of the reactants apart. It's negative where the saddle lies below the gas's level.", "eV": {"r²SCAN+rVV10": 0.78, "CCSD(T) on a cluster": null, "HSE06-D3(BJ)": 0.51, "rev-vdW-DF2": 1.03, "RPBE": 2.04, "ωB97M-V on a cluster": null}, "agreement": "The slab's 3 methods with dispersion agree on the sign, and span 0.52 eV, or 67% of r²SCAN+rVV10's value. RPBE, without dispersion, has the same sign as r²SCAN+rVV10.", "zero_point_term_to_add_eV": {"r²SCAN+rVV10": -0.04}}, {"quantity": "reverse barrier", "definition": "The energy of the saddle less that of the path's end.", "eV": {"r²SCAN+rVV10": 0.16, "CCSD(T) on a cluster": null, "HSE06-D3(BJ)": 0.13, "rev-vdW-DF2": 0.32, "RPBE": 0.18, "ωB97M-V on a cluster": null}, "agreement": "The slab's 3 methods with dispersion span 0.19 eV, or 119% of r²SCAN+rVV10's value.", "zero_point_term_to_add_eV": {"r²SCAN+rVV10": -0.04}}, {"quantity": "largest rise", "definition": "Each method's own largest rise from one state to a later one, between the reactants and the products, among the states that it calculated. In r²SCAN+rVV10 it's from the path's start to the products apart.", "eV": {"r²SCAN+rVV10": 1.49, "CCSD(T) on a cluster": null, "HSE06-D3(BJ)": 1.22, "rev-vdW-DF2": 1.5, "RPBE": 2.04, "ωB97M-V on a cluster": 0.92}, "agreement": "The slab's 3 methods with dispersion span 0.28 eV, or 19% of r²SCAN+rVV10's value.", "zero_point_term_to_add_eV": {"r²SCAN+rVV10": -0.06}}, {"quantity": "adsorption energy", "definition": "The energy of the path's start less that of the reactants apart. It's negative where the gas binds, before it reacts. Only places near the reacting sites were searched.", "eV": {"r²SCAN+rVV10": -0.57, "CCSD(T) on a cluster": null, "HSE06-D3(BJ)": -0.58, "rev-vdW-DF2": -0.47, "RPBE": 0.25, "ωB97M-V on a cluster": -0.57}, "agreement": "The slab's 3 methods with dispersion agree on the sign, and span 0.11 eV, or 19% of r²SCAN+rVV10's value. RPBE, without dispersion, has the opposite sign to r²SCAN+rVV10.", "zero_point_term_to_add_eV": {"r²SCAN+rVV10": 0.02}}, {"quantity": "reaction energy", "definition": "The energy of the products apart less that of the reactants apart. It's negative where the step releases energy. The surface after was relaxed from this path's end, and may not be in its lowest form.", "eV": {"r²SCAN+rVV10": 0.92, "CCSD(T) on a cluster": null, "HSE06-D3(BJ)": 0.64, "rev-vdW-DF2": 0.98, "RPBE": 1.75, "ωB97M-V on a cluster": 0.35}, "agreement": "The slab's 3 methods with dispersion agree on the sign, and span 0.34 eV, or 37% of r²SCAN+rVV10's value. RPBE, without dispersion, has the same sign as r²SCAN+rVV10.", "zero_point_term_to_add_eV": {"r²SCAN+rVV10": -0.05}}, {"quantity": "reaction energy before anything leaves", "definition": "The energy of the path's end less that of the reactants apart.", "eV": {"r²SCAN+rVV10": 0.61, "CCSD(T) on a cluster": null, "HSE06-D3(BJ)": 0.38, "rev-vdW-DF2": 0.72, "RPBE": 1.86, "ωB97M-V on a cluster": 0.16}, "agreement": "The slab's 3 methods with dispersion agree on the sign, and span 0.34 eV, or 56% of r²SCAN+rVV10's value. RPBE, without dispersion, has the same sign as r²SCAN+rVV10.", "zero_point_term_to_add_eV": {"r²SCAN+rVV10": -0.01}}, {"quantity": "desorption energy of what leaves", "definition": "The energy of the products apart less that of the path's end. It includes the surface's relaxation afterwards, and no barrier to it was searched for.", "eV": {"r²SCAN+rVV10": 0.31, "CCSD(T) on a cluster": null, "HSE06-D3(BJ)": 0.25, "rev-vdW-DF2": 0.27, "RPBE": -0.1, "ωB97M-V on a cluster": 0.19}, "agreement": "The slab's 3 methods with dispersion agree on the sign, and span 0.06 eV, or 19% of r²SCAN+rVV10's value. RPBE, without dispersion, has the opposite sign to r²SCAN+rVV10.", "zero_point_term_to_add_eV": {"r²SCAN+rVV10": -0.04}}], "rate_constants": {"about": "log₁₀ of rates in s⁻¹ over one saddle at one site, by harmonic transition-state theory. Each takes its method's energies, and r²SCAN+rVV10's quantum vibrations of the atoms that the zero-point terms cover, with those under 50 cm⁻¹ raised to that. The spread is that of the methods with dispersion. It isn't the whole error, since tunnelling, other paths, anharmonic motion and the other atoms' entropy are left out. None is given where a barrier is too low for the theory, or from a molecule that the method binds by under 3kT. They haven't been checked against measurements, and aren't rates of growth or etching.", "tables": [{"of": "From the gas over the saddle. It's for a free site and an ideal gas at 1 Torr, and holds while adsorbed molecules mostly desorb again. None is given where they would mostly fill the site. The products lie above this saddle, so the whole step can be far slower.", "rates": [{"celsius": 100, "log10_per_second": {"r²SCAN+rVV10": -10.4, "HSE06-D3(BJ)": -6.8, "rev-vdW-DF2": -13.9, "RPBE": -27.4}, "spread_in_decades": 7.1}, {"celsius": 200, "log10_per_second": {"r²SCAN+rVV10": -8.1, "HSE06-D3(BJ)": -5.2, "rev-vdW-DF2": -10.8, "RPBE": -21.5}, "spread_in_decades": 5.6}, {"celsius": 300, "log10_per_second": {"r²SCAN+rVV10": -6.6, "HSE06-D3(BJ)": -4.2, "rev-vdW-DF2": -8.8, "RPBE": -17.6}, "spread_in_decades": 4.6}, {"celsius": 400, "log10_per_second": {"r²SCAN+rVV10": -5.4, "HSE06-D3(BJ)": -3.4, "rev-vdW-DF2": -7.3, "RPBE": -14.9}, "spread_in_decades": 3.9}]}, {"of": "From the path's start over the saddle. The molecule can desorb instead, so this doesn't rank gases by how readily they react. The products lie above this saddle, so the whole step can be far slower.", "rates": [{"celsius": 100, "log10_per_second": {"r²SCAN+rVV10": -4.9, "HSE06-D3(BJ)": -1.5, "rev-vdW-DF2": -7.0, "RPBE": null}, "spread_in_decades": 5.5}, {"celsius": 200, "log10_per_second": {"r²SCAN+rVV10": -1.2, "HSE06-D3(BJ)": 1.5, "rev-vdW-DF2": -2.8, "RPBE": null}, "spread_in_decades": 4.3}, {"celsius": 300, "log10_per_second": {"r²SCAN+rVV10": 1.2, "HSE06-D3(BJ)": 3.5, "rev-vdW-DF2": -0.1, "RPBE": null}, "spread_in_decades": 3.6}, {"celsius": 400, "log10_per_second": {"r²SCAN+rVV10": 2.9, "HSE06-D3(BJ)": 4.9, "rev-vdW-DF2": 1.8, "RPBE": null}, "spread_in_decades": 3.1}]}, {"of": "Backwards from the path's end over the saddle. The molecule can desorb instead, so this doesn't rank gases by how readily they react.", "rates": [{"celsius": 100, "log10_per_second": {"r²SCAN+rVV10": 10.8, "HSE06-D3(BJ)": 11.3, "rev-vdW-DF2": 8.7, "RPBE": null}, "spread_in_decades": 2.6}, {"celsius": 200, "log10_per_second": {"r²SCAN+rVV10": 11.2, "HSE06-D3(BJ)": 11.6, "rev-vdW-DF2": 9.6, "RPBE": null}, "spread_in_decades": 2.0}, {"celsius": 300, "log10_per_second": {"r²SCAN+rVV10": 11.5, "HSE06-D3(BJ)": 11.8, "rev-vdW-DF2": 10.1, "RPBE": null}, "spread_in_decades": 1.7}, {"celsius": 400, "log10_per_second": {"r²SCAN+rVV10": 11.7, "HSE06-D3(BJ)": 11.9, "rev-vdW-DF2": 10.5, "RPBE": null}, "spread_in_decades": 1.4}]}]}, "notes": ["A separate search over sites and conformers found no product of this equation alone that lies more than 0.05 eV below this path's.", "CCSD(T) on a cluster gave no energy for the arriving gas, the path's start, the saddle, the path's end and the surface after the step. Its T₁ diagnostic of 0.043 is too large for one reference to be trusted.", "In rev-vdW-DF2 the atoms' moments differ much from r²SCAN+rVV10's in the saddle.", "RPBE's values are less sure, since the program warned of the saddle (changed spin).", "In RPBE the atoms' moments differ much from r²SCAN+rVV10's in the saddle.", "ωB97M-V on a cluster gave no energy for the saddle. A closed shell or a doublet on the cluster can't stand for the slab's spin."], "states": {"about": "All of these are r²SCAN+rVV10's, unless a key names another method. An atom's number is its place in the cell, and a bonded neighbour is any atom within about 1.3 times the sum of the covalent radii, which at a saddle can be a mere contact. Energies count from the surface before the step, with any arriving gas far away. An imaginary wavenumber is from DFT's curvature along a direction that the optimiser's model gave, so its size is a lower limit. Stiff vibrations are the harmonic ones above 1300 cm⁻¹, of the atoms around the reacting bonds alone. Atoms' moments are Hirshfeld's. A slab's gap and edges are those of the whole thin slab at its k-points, surface states and underside included, so they aren't the material's own. Where a molecule has no bound empty level, its LUMO is a state of its box. The dipole is the whole cell's, and is positive where its positive end is on top.", "in_order": [{"state": "the surface before the step", "is": "a minimum", "stiff_vibrations_per_cm": [1534, 3525, 3625], "bonded_neighbours_Å": {"N134": "H140 1.01, H137 1.01, Si86 1.73"}, "bader_charges_e": {"N134": -1.57}, "gap_eV": {"r²SCAN+rVV10": 3.73, "HSE06-D3(BJ)": 4.21}, "band_edges_from_the_vacuum_eV": {"r²SCAN+rVV10": {"highest_filled": -4.25, "lowest_empty": -0.52}, "HSE06-D3(BJ)": {"highest_filled": -4.84, "lowest_empty": -0.63}}, "dipole_e_Å": 0.76}, {"state": "the arriving gas", "is": "a molecule of CoC₇H₅O₂", "lengths_Å": {"Co160–C173": 1.71}, "bonded_neighbours_Å": {"Co160": "C171 1.71, C173 1.71, C162 2.05, C165 2.06, C164 2.09, C161 2.09, C163 2.09", "C173": "O174 1.15, Co160 1.71"}, "bader_charges_e": {"Co160": 0.68, "C173": 0.97}, "homo_lumo_gap_eV": {"r²SCAN+rVV10": 3.02, "HSE06-D3(BJ)": 4.43}}, {"state": "the path's start", "is": "a minimum", "energy_eV": -0.57, "lengths_Å": {"Co160–N134": 3.89, "Co160–C173": 1.71}, "bonded_neighbours_Å": {"N134": "H140 1.01, H137 1.01, Si86 1.73", "Co160": "C171 1.71, C173 1.71, C161 2.05, C164 2.07, C163 2.09, C165 2.09, C162 2.10", "C173": "O174 1.15, Co160 1.71"}, "bader_charges_e": {"N134": -1.57, "Co160": 0.68, "C173": 0.96, "sum over the atoms from the gas": -0.02}, "gap_eV": {"r²SCAN+rVV10": 2.02, "HSE06-D3(BJ)": 3.5}, "dipole_e_Å": 0.85}, {"state": "the saddle", "is": "a saddle", "energy_eV": 0.78, "lengths_Å": {"Co160–N134": 2.12, "Co160–C173": 2.13}, "angles_deg": {"C173–Co160–N134": 85}, "imaginary_wavenumber_per_cm": 118, "bonded_neighbours_Å": {"N134": "H140 1.02, H137 1.02, Si86 1.77, Co160 2.12", "Co160": "C171 1.71, C162 2.11, C173 2.13, C161 2.14, C165 2.17, C163 2.21, C164 2.24, N134 2.12", "C173": "O174 1.16, Co160 2.13"}, "bader_charges_e": {"N134": -1.52, "Co160": 0.89, "C173": 0.97}, "moments_muB": {"cell": 2.0, "Co160": 1.51, "C173": 0.13}, "gap_eV": {"r²SCAN+rVV10": 0.86, "HSE06-D3(BJ)": 2.25}, "dipole_e_Å": 0.15}, {"state": "the path's end", "is": "a minimum", "energy_eV": 0.61, "lengths_Å": {"Co160–N134": 1.99, "Co160–C173": 3.13}, "bonded_neighbours_Å": {"N134": "H140 1.02, H137 1.02, Si86 1.78, Co160 1.99", "Co160": "C171 1.68, C162 2.02, C161 2.07, C163 2.10, C164 2.10, C165 2.11, N134 1.99", "C173": "O174 1.13"}, "bader_charges_e": {"N134": -1.5, "Co160": 0.71, "C173": 1.13}, "gap_eV": {"r²SCAN+rVV10": 1.99, "HSE06-D3(BJ)": 3.35}, "dipole_e_Å": 0.17}, {"state": "the surface after the step", "is": "a minimum", "lengths_Å": {"Co160–N134": 1.99}, "bonded_neighbours_Å": {"N134": "H140 1.02, H137 1.02, Si86 1.78, Co160 1.99", "Co160": "C171 1.68, C162 2.02, C163 2.09, C161 2.09, C164 2.10, C165 2.11, N134 1.99"}, "bader_charges_e": {"N134": -1.49, "Co160": 0.69}, "gap_eV": {"r²SCAN+rVV10": 1.97, "HSE06-D3(BJ)": 3.42}, "band_edges_from_the_vacuum_eV": {"r²SCAN+rVV10": {"highest_filled": -3.57, "lowest_empty": -1.61}, "HSE06-D3(BJ)": {"highest_filled": -4.43, "lowest_empty": -1.01}}, "dipole_e_Å": 0.15}, {"state": "the leaving gas", "is": "a molecule of CO", "stiff_vibrations_per_cm": [2195], "bonded_neighbours_Å": {"C173": "O174 1.13"}, "bader_charges_e": {"C173": 1.21}, "homo_lumo_gap_eV": {"r²SCAN+rVV10": 7.82, "HSE06-D3(BJ)": 9.19}}]}, "structures": {"about": "Positions in Å of the reacting groups and the atoms that hold them, with the vacuum along +z. The slab is periodic in its plane, so two bonded atoms may be printed a cell apart. The minima and saddles are r²SCAN+rVV10's.", "the path's start": "Si86 1.54 9.81 13.01; N134 2.10 8.96 14.41; H137 1.76 8.02 14.55; H140 2.12 9.50 15.26; Co160 4.31 9.54 17.56; C161 5.42 7.81 17.56; C162 4.91 8.04 18.89; C163 3.51 8.07 18.81; C164 3.14 7.84 17.43; C165 4.32 7.64 16.67; H166 6.46 7.75 17.29; H167 5.51 8.20 19.78; H168 2.82 8.26 19.61; H169 2.13 7.82 17.05; H170 4.38 7.46 15.61; C171 3.12 10.76 17.41; O172 2.32 11.58 17.28; C173 5.59 10.63 17.22; O174 6.45 11.36 17.00", "the saddle": "Si86 1.54 9.83 13.01; N134 1.97 8.89 14.44; H137 1.54 7.97 14.31; H140 2.97 8.69 14.43; Co160 1.90 9.31 16.52; C161 2.05 8.02 18.22; C162 1.10 9.05 18.46; C163 0.00 8.87 17.55; C164 0.29 7.77 16.74; C165 1.57 7.26 17.12; H166 2.98 7.88 18.74; H167 1.17 9.81 19.22; H168 -0.88 9.50 17.49; H169 -0.31 7.41 15.92; H170 2.09 6.43 16.66; C171 2.04 11.01 16.62; O172 2.11 12.16 16.82; C173 4.03 9.20 16.41; O174 4.80 9.48 17.22", "the path's end": "Si86 1.52 9.84 13.02; N134 1.91 8.88 14.46; H137 1.57 7.94 14.26; H140 2.92 8.75 14.56; Co160 1.43 9.30 16.34; C161 1.66 8.26 18.12; C162 0.63 9.26 18.20; C163 -0.41 8.92 17.29; C164 0.01 7.76 16.60; C165 1.28 7.34 17.13; H166 2.57 8.24 18.71; H167 0.63 10.11 18.87; H168 -1.33 9.46 17.13; H169 -0.52 7.28 15.79; H170 1.86 6.49 16.79; C171 2.05 10.85 16.47; O172 2.42 11.94 16.68; C173 4.31 8.10 16.15; O174 4.82 7.71 17.09"}, "notes_on_the_results": {"doubts": ["Another proposed path, which might be lower, came to nothing in DFT. The path has a hump, at which no saddle was found.", "The total spin changes between the path's start and the saddle. The crossing between the spin states wasn't calculated, and may lie higher or slow the step.", "The total spin changes between the saddle and the path's end. The crossing between the spin states wasn't calculated, and may lie higher or slow the step.", "The single point of the saddle, whose energy is the one used, lies 0.05 eV below the run that made its structure, so the two are probably in different electronic states."]}, "run_times": ["search for the step's paths with the learned potential PET-MAD and D3(BJ) (174 atoms): 10,154 s on 16 vCPUs (AMD EPYC).", "first guesses at the step's saddles with the learned potential PET-MAD and D3(BJ) (174 atoms): 774 s on 16 vCPUs (AMD EPYC).", "searches for saddles and their ends with a learned potential, and not DFT, 3 runs (174 atoms): 17 to 319 s each on one shared H100.", "turning groups about their bonds, with no energies: 3 s on 4 vCPUs (AMD EPYC).", "relaxations with a learned potential, and not DFT, 2 runs (172 to 174 atoms): 22 to 58 s each on one shared H100.", "checks of the proposed structures with the learned potential PET-MAD and D3(BJ), 2 runs (174 atoms): 77 to 1,724 s each on 8 vCPUs (AMD EPYC, Intel Xeon).", "r²SCAN+rVV10 relaxation in our DFT code, with the learned potential PET-MAD choosing the steps, 10 runs (159 to 174 atoms): 39 to 324 s each on 16 vCPUs (AMD EPYC, Intel Xeon).", "r²SCAN+rVV10 single point in our DFT code, with a search for lower electronic states, 16 runs (159 to 174 atoms): 52 to 464 s each on 16 vCPUs (AMD EPYC, Intel Xeon).", "r²SCAN+rVV10 relaxation of a molecule in our DFT code, with the learned potential PET-MAD choosing the steps, 3 runs (2 to 15 atoms): 12 to 126 s each on 8 vCPUs (AMD EPYC).", "r²SCAN+rVV10 single point of a molecule in our DFT code, with a search for lower electronic states, 2 runs (2 to 15 atoms): 13 to 55 s each on 8 vCPUs (AMD EPYC).", "r²SCAN+rVV10 search for saddles and their ends in our DFT code, with the learned potential PET-MAD choosing the steps, 4 runs (174 atoms): 1,378 to 26,404 s each on 16 vCPUs (AMD EPYC, Intel Xeon).", "search for the lowest product with the learned potential PET-MAD and D3(BJ) (174 atoms): 889 s on 16 vCPUs (AMD EPYC).", "rev-vdW-DF2 single point of a molecule in our DFT code, with a search for lower electronic states, 2 runs (2 to 15 atoms): 17 to 26 s each on 8 vCPUs (AMD EPYC).", "RPBE single point of a molecule in our DFT code, with a search for lower electronic states, 2 runs (2 to 15 atoms): 11 to 24 s each on 8 vCPUs (AMD EPYC).", "HSE06-D3(BJ) single point of a molecule in our DFT code, with a search for lower electronic states (15 atoms): 13 s on one H100.", "HSE06-D3(BJ) single point of a molecule in our DFT code, with a search for lower electronic states (2 atoms): 18 s on 8 vCPUs (AMD EPYC).", "rev-vdW-DF2 single point in our DFT code, with a search for lower electronic states (159 atoms): 59 s on 16 vCPUs (AMD EPYC).", "RPBE single point in our DFT code, with a search for lower electronic states (159 atoms): 32 s on 16 vCPUs (AMD EPYC).", "HSE06-D3(BJ) single point in our DFT code, with a search for lower electronic states (159 atoms): 16 s on one H200.", "rev-vdW-DF2 single points on 4 structures in our DFT code, with a search for lower electronic states (174 atoms): 258 s on 16 vCPUs (AMD EPYC).", "RPBE single points on 4 structures in our DFT code, with a search for lower electronic states (174 atoms): 230 s on 16 vCPUs (AMD EPYC).", "HSE06-D3(BJ) single points on 4 structures in our DFT code, with a search for lower electronic states (174 atoms): 102 s on one H100.", "r²SCAN+rVV10 force constants by finite differences in our DFT code, 5 runs (159 to 174 atoms): 377 to 1,745 s each on 16 vCPUs (AMD EPYC, Intel Xeon).", "r²SCAN+rVV10 force constants by finite differences in our DFT code, 2 runs (2 to 15 atoms): 33 to 540 s each on 8 vCPUs (AMD EPYC).", "single points of a molecule or a capped cluster in HSE06-D3(BJ), ωB97M-V, r²SCAN+rVV10, in a triple-zeta basis, in our DFT code, 6 runs (2 to 22 atoms): 4 to 59 s each on 8 vCPUs (AMD EPYC, AMD EPYC 9755, Intel Xeon).", "CCSD(T) of a molecule or a capped cluster in a triple-zeta basis, with MP2 in a quadruple-zeta one, in our DFT code, 2 runs (2 to 7 atoms): 4 to 9 s each on 8 vCPUs (AMD EPYC, Intel Xeon).", "CCSD(T) of a molecule or a capped cluster in a triple-zeta basis, with MP2 in a quadruple-zeta one, in our DFT code, 4 runs (15 to 22 atoms): 99 to 589 s each on 32 vCPUs (AMD EPYC)."]}